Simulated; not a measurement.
{"step": "ZrCpCl3* → ZrCl3* + (Cp)*", "abbreviations": {"Cp": "cyclopentadienyl, C5H5"}, "face": "D0₂₃-ZrAl₃(110)", "about": "Part of a network of reactions for the thermal atomic layer deposition of ZrAl3 on itself. The slab was cut from the crystal at rev-vdW-DF2's lattice (a = 4.007, c = 17.296 Å), and is 8.6 Å thick, with its lowest 57% of atoms held and Al outermost. In rev-vdW-DF2 it had the lowest surface energy of 26 endings of 5 low-index faces that aren't polar, each in its smallest cell, at chemical potentials midway between those of the film's equilibria with its two neighbouring solids. In rev-vdW-DF2's tests of this slab with Cl, CO and an adatom, a finer k-mesh than the energies' moved an energy of adsorption by up to 0.03 eV (1.9%), a wider cell (where the site was the same) by 0.01 eV (0.7%), and more held layers by 0.05 eV (3.6%), where the percentages are of those energies' mean size. The film is taken to be this form of the crystal, though it may grow in another, or be amorphous.", "method": "Plane-wave PAW DFT in our DFT code. rev-vdW-DF2 made the structures and vibrations, from starts that learned potentials proposed, and r²SCAN+rVV10, optB88-vdW and RPBE are single points on those structures. optB88-vdW is close kin to rev-vdW-DF2, so their agreement shows little, and RPBE has no dispersion, so it binds large fragments too weakly. A star marks what is adsorbed. Each fragment is alone in its cell on a clean face, where a film that grows is crowded and rough. Energies are electronic, with no zero-point energy unless they say so. The slab is Al66Zr18, with its lowest 48 atoms held, in a cell of 1.47 nm² by 27.5 Å, with a dipole correction. Its k-mesh is 2×2 shifted for structures and 3×3 shifted for energies, which are extrapolated from a Gaussian smearing of 0.2 eV. Each energy had a search for lower electronic states. rev-vdW-DF2's also tested for a magnet, and the other methods have spin only where it found one. Wavenumbers are with the slab held still, so by the reduced mass the stretch of a bond to one of its atoms is too low, by up to about half where that atom is much the lighter. Reactants and products are each at their lowest found, and apart, from runs that aren't among those timed here. For a metal complex that any cycle doses, a whole silane, H2, O2, O3 and N2O, that is only among the forms in which it lands from the gas. Free molecules and solids were relaxed in rev-vdW-DF2 too, in cells and meshes of their own, and each method has one cutoff for them and the slab. Atoms count as bonded within 1.22 times the sum of their covalent radii plus 0.1 Å, and hollows of different stacking aren't told apart.", "search": "The learned potential PET-MAD began 64 scans, and refined the lowest, which it also tried at 24 other places. Another learned potential climbed from 32 copies of the lowest tops. DFT tried 3 of the lowest paths, and a lower one may exist. Moves between sites and conformers are taken to be faster than the step. One calculator jumped between all these structures, which is the likely cause of any warning on its trajectory's energy.", "known_errors": ["Against 15 barriers of small molecules on Ru, Rh, Ir and NiAl, derived from measurements (three are those of functionals that match molecular beams, one of them RPBE), the mean absolute error was 0.41 eV (46% of the mean size) in rev-vdW-DF2, 0.50 (55%) in r²SCAN+rVV10, 0.35 (39%) in optB88-vdW and 0.16 (18%) in RPBE. On average rev-vdW-DF2 put the 7 from the gas 0.56 eV (77%) too low, the 5 splittings on the surface 0.29 eV (31%) too low and the 3 recombinations 0.28 eV (22%) too high. In rev-vdW-DF2, 29 differences between them of over 0.2 eV (0.87 on average) were 58% off, and 86% had the right sign. So rev-vdW-DF2 missed our pass mark (0.2 eV and 25%, with differences under 50% off and 85% right in sign). RPBE met it. Trends between faces are barely tested. No measured case had a halogen, a precursor or a large ligand, or was on Mo or a silicide.", "In all 26 whole reactions that were checked against tabulated enthalpies (of metal halides, carbonyls and RuO₄), all four methods put the way from the gaseous precursor to the film too far uphill, by a mean 1.6 to 1.9 eV a molecule (47% to 57% of the mean size). Their spread doesn't show this error, and how it's shared among the steps is unknown.", "A random 162 steps were searched again on PET-MAD alone, about three times as hard and from another seed. In rev-vdW-DF2 its top was over 0.1 eV lower (about 14% of a typical barrier) in 24, and that much higher in 11. Only 10 of the lower ones were converged saddles that lead to the products, and those were at most 0.5 eV lower.", "As a test of the program alone, VASP made r²SCAN+rVV10 single points on the same structures for 1099 steps of smaller fragments without spin. Its barriers differed from our DFT code's by a mean 0.004 eV (0.6% of their mean size), and by at most 0.03."], "outcome": "The top is a saddle that was converged on DFT's forces, with a negative curvature along its mode. DFT relaxations from its two sides gave the structures before and after it. Those could stop at 0.05 eV/Å, so either may be a shelf and no true minimum. It's the highest point of a path of several stages, not all of which DFT followed.", "top_above_the_reactants_eV": {"rev-vdW-DF2": 1.29, "r²SCAN+rVV10": 1.47, "optB88-vdW": 1.25, "RPBE": 1.19, "range": "0.28 eV, 22% of their mean size (0.22 eV without RPBE)"}, "top_above_the_free_molecule_eV": {"rev-vdW-DF2": -0.34, "r²SCAN+rVV10": -0.26, "optB88-vdW": -0.41, "RPBE": 1.04, "range": "1.45 eV, 283% of their mean size (0.15 eV without RPBE)", "signs": "differ, but only by RPBE's"}, "reaction_energy_eV": {"rev-vdW-DF2": 0.48, "r²SCAN+rVV10": 0.59, "optB88-vdW": 0.5, "RPBE": 0.33, "range": "0.26 eV, 55% of their mean size (0.11 eV without RPBE)", "signs": "agree"}, "rates": {"about": "By transition-state theory, at kT/h over the highest in free energy of the top and the two sides, with no tunnelling, diffusion or count of equivalent paths. Where two fragments meet, a constant is per site, and is to be multiplied by both coverages. The adsorbate's atoms vibrate harmonically on a rigid slab, with imaginary modes and those under 50 cm⁻¹ raised to that, which understates the entropy of what is loosely bound.", "°C": [200, 300, 400], "forward": {"rev-vdW-DF2_zero_point_change_to_the_top_eV": -0.08, "rev-vdW-DF2_prefactor_over_the_top_at_300_°C_per_s": "2.7e+13", "log10_rate_constant_per_s": {"rev-vdW-DF2": [0.5, 2.8, 4.4], "r²SCAN+rVV10": [-1.4, 1.2, 3.1], "optB88-vdW": [1.0, 3.2, 4.8], "RPBE": [1.5, 3.7, 5.2], "range": [2.9, 2.5, 2.1], "range_without_RPBE": [2.4, 2.0, 1.7]}}, "backward": {"rev-vdW-DF2_zero_point_change_to_the_top_eV": -0.02, "rev-vdW-DF2_prefactor_over_the_top_at_300_°C_per_s": "3.0e+12", "log10_rate_constant_per_s": {"rev-vdW-DF2": [4.0, 5.5, 6.6], "r²SCAN+rVV10": [3.3, 4.9, 6.1], "optB88-vdW": [4.7, 6.1, 7.0], "RPBE": [3.5, 5.0, 6.2], "range": [1.4, 1.2, 0.9], "range_without_RPBE": [1.4, 1.2, 0.9]}}, "from_the_gas": {"about": "Of an ideal gas that is trapped at every collision, and then either leaves or takes this step, on 15 sites a nm².", "collisions_per_site_and_s_at_10_Pa": [5000.0, 4500.0, 4200.0], "log10_chance_per_collision": {"rev-vdW-DF2": [-1.3, -1.8, -2.2], "r²SCAN+rVV10": [-2.2, -2.6, -2.8], "optB88-vdW": [-0.7, -1.3, -1.7], "RPBE": [-16.1, -14.0, -12.5], "range": [15.4, 12.7, 10.8], "range_without_RPBE": [1.5, 1.3, 1.1]}}}, "in_rev-vdW-DF2": {"apart": {"ZrCpCl3*": "Zr to 4 Al and 1 Zr; Cl to 1 Al (×3)", "ZrCl3*": "Zr to 4 Al and 1 Zr; Cl to 1 Al (×3)", "(Cp)*": "C to 1 Al (×2)"}, "along_the_path": {"before": {"eV_against_the_top_on_the_structures_mesh": -0.66, "parting_Zr1–C6_Å": 2.52, "bonded": "Zr to 5 Al; C to 1 Al; Cl to 1 Al (×3)"}, "top": {"eV_against_the_top_on_the_structures_mesh": 0.0, "parting_Zr1–C6_Å": 3.56, "bonded": "Zr to 5 Al; C to 1 Al; Cl to 1 Al (×2)"}, "after": {"eV_against_the_top_on_the_structures_mesh": -0.65, "parting_Zr1–C6_Å": 5.36, "bonded": "Zr to 5 Al and 1 Zr; C to 1 Al (×2); Cl to 1 Al (×2)"}}, "at_the_top": {"bonds_to_the_slab_Å": {"Zr1–Al(s)": [2.85, 3.02, 3.04, 3.06, 3.15], "C6–Al(s)": [2.23], "Cl12–Al(s)": [2.44], "Cl13–Al(s)": [2.4]}, "own_bonds_Å": {"C2–C4": 1.39, "C4–C6": 1.45, "C6–C8": 1.46, "C2–C10": 1.44, "C8–C10": 1.38, "Zr1–Cl12": 2.55, "Zr1–Cl13": 2.56, "Zr1–Cl14": 2.37}, "bader_charge_e": -1.22, "bader_charges_e": {"Zr1": 1.57, "C2": -0.13, "C4": -0.07, "C6": -0.44, "C8": -0.1, "C10": -0.05, "Cl12": -0.76, "Cl13": -0.77, "Cl14": -0.62}, "work_function_eV": {"clean": 4.21, "with_it": 4.6}, "largest_move_of_a_slab_atom_Å": 0.35, "wavenumbers_cm-1": "37i 46 49 57 61 74 89 107 118 124 128 137 165 177 217 250 263 352 576 588 706 738 749 804 815 849 872 966 982 1031 1050 1095 1212 1281 1360 1391 1462 3049 3073 3087 3109 3116", "structure_Å": "Zr1 0.00 0.00 1.47; C2 -5.06 2.61 2.45; H3 -5.67 3.51 2.56; C4 -3.67 2.59 2.35; H5 -3.01 3.45 2.31; C6 -3.23 1.21 2.37; H7 -2.32 0.95 2.92; C8 -4.44 0.41 2.56; H9 -4.44 -0.66 2.77; C10 -5.53 1.26 2.59; H11 -6.57 0.96 2.72; Cl12 0.01 2.35 2.45; Cl13 2.46 -0.09 2.20; Cl14 -1.00 -1.56 2.95; Al(s) 0.07 0.22 -1.37; Al(s) -2.66 0.77 0.26; Al(s) -0.45 2.69 0.08; Al(s) 0.65 -2.39 -0.29; Al(s) 2.66 -0.36 -0.18"}}, "run_times": ["a search for a fragment's poses with the learned potential PET-MAD (98 atoms): 1,667 s on 16 vCPUs (Intel Xeon).", "a search for a step's saddles with the learned potential PET-MAD (98 atoms): 4,844 s on 16 vCPUs (AMD EPYC).", "rev-vdW-DF2 search for a saddle and its ends in our DFT code, with the learned potential PET-MAD choosing the steps, 2 runs (98 atoms): 1,146 to 2,651 s each on 16 vCPUs (AMD EPYC, Intel Xeon).", "rev-vdW-DF2 relaxation of a slab in our DFT code (84 atoms): 34 s on 16 vCPUs (Intel Xeon).", "rev-vdW-DF2 single point on a slab in our DFT code, with a search for lower electronic states, 3 runs (84 to 98 atoms): 20 to 822 s each on 16 vCPUs (AMD EPYC, Intel Xeon).", "r²SCAN+rVV10 single point on a slab in our DFT code, with a search for lower electronic states, 2 runs (84 to 98 atoms): 112 to 324 s each on 16 vCPUs (AMD EPYC, Intel Xeon).", "optB88-vdW single point on a slab in our DFT code, with a search for lower electronic states, 2 runs (84 to 98 atoms): 62 to 71 s each on 16 vCPUs (AMD EPYC, Intel Xeon).", "RPBE single point on a slab in our DFT code, with a search for lower electronic states, 2 runs (84 to 98 atoms): 30 to 50 s each on 16 vCPUs (AMD EPYC).", "searches for saddles and their ends with a learned potential, and not DFT (98 atoms): 13 s on one shared H100.", "rev-vdW-DF2 force constants of an adsorbate by finite differences in our DFT code, 3 runs (98 atoms): 388 to 742 s each on 16 vCPUs (AMD EPYC, Intel Xeon)."]}